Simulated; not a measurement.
{"title": "AsH₃(g) + CH₃* → AsH₂* + CH₄(g), at a surface Ga atom on GaAs(110)", "sort": "exchange with a surface group", "process": "epitaxy on GaAs from the vapour, or its doping, pretreatment or contamination", "equation": "AsH₃(g) + CH₃* → AsH₂* + CH₄(g)", "surface": "GaAs(110): unreconstructed, and the face of cleavage rather than the usual one of growth. It is clean but for the reacting site. The site is two bonded surface atoms (Ga and As), of which the first bears CH₃ and the second H. The step takes place at the first of those two atoms. In the equation, * marks a group on the surface.", "molecules": ["arsine"], "series": [{"series": "exchange with a surface group, as the reaction changes (crystal: GaAs; face: (110); cover of the other sites: none; other atom's group: H; at a surface Ga atom)", "what_changes": "the reaction", "here": "AsH₃(g) + CH₃* → AsH₂* + CH₄(g)"}, {"series": "exchange with a surface group, as the crystal changes (reaction: AsH₃(g) + CH₃* → AsH₂* + CH₄(g); face: (110); cover of the other sites: none; other atom's group: H)", "what_changes": "the crystal", "here": "GaAs, at a surface Ga atom"}, {"series": "exchange with a surface group, as the face changes (reaction: AsH₃(g) + CH₃* → AsH₂* + CH₄(g); crystal: GaAs; cover of the other sites: none; other atom's group: H; at a surface Ga atom)", "what_changes": "the face", "here": "(110)"}], "method": {"slab": "The slab has 5 atomic layers, and was built at the bulk's r²SCAN+rVV10 lattice constants. Its lowest layer is held, as is the underside's ending of H. The top's reconstruction and cover were chosen, and weren't tested against others. For this record DFT relaxed all but the 24 held atoms of the slab's 77 (Ga₃₀As₃₀CH₁₆), in a periodic cell of 11.98 by 11.30 Å at 90° (1.35 nm²) that is 25 Å high.", "dft": "Plane-wave PAW DFT in our DFT code, with a cutoff of 510 eV (around which the plane waves fade out), a 2×2 mesh of k-points shifted from Γ by 0.5 and 0.5 of a step, Gaussian smearing of 0.02 eV and a dipole correction. Each gas is one molecule in a box, at the same cutoff. Structures were converged on r²SCAN+rVV10's own forces, to 0.03 eV/Å unless a doubt says otherwise, by our optimiser, in which a learned potential only chooses the next point. Each energy is then a single point with a search for lower electronic states, magnetic ones included. The values in HSE06-D3(BJ), rev-vdW-DF2, RPBE and ωB97M-V are such single points on r²SCAN+rVV10's structures, and not those methods' own minima or saddles. RPBE has no dispersion term, so can put a state that dispersion binds, as it does a large adsorbed molecule, far too high.", "search": "Paths were searched with the potential PET-MAD (PET-MAD-S 1.6, learned from r²SCAN without spin), with D3(BJ) added. From 3 choices of reacting atoms it relaxed 112 poses with the bonds half made, tried to climb from 16 of them to saddles, and drove the bonds from 10 other starts, and found 10 paths, repeats included. A first search, which drew the gas to the group's own site, gave a higher path. This one drew it to the bare atoms beside that site. 2 of the lowest paths were then tried in DFT. The record gives one that runs downhill from the gas if there is one, and otherwise the lowest, preferring those without side reactions. Each saddle has a negative curvature in DFT, and was followed down on both sides. A lower path, or another reaction altogether, may exist. Any barrier between the gas and the path's start wasn't searched for in DFT.", "zero_point_terms": "They are harmonic, from the vibrations of 16 atoms at and around the reacting bonds, with all the others held. Each is for r²SCAN+rVV10's own states, and needn't suit a method whose value is between others.", "warnings": "The optimiser's points go through the program's interface for dynamics, which can warn of a trajectory's energy whenever the search jumps to an unrelated structure. A real change of electronic state at a given structure shows against its single point, and is then listed as a doubt."}, "known_errors": ["This sort of step hasn't been checked against measurements. Where 17 of our saddles' energies from the gas were set against experiments, mostly for small molecules on silicon and metals, r²SCAN+rVV10 was off by 0.38 eV on average (70% of their mean size), and too low in 16. On the same structures the error was 0.30 eV (55%) in rev-vdW-DF2, 0.28 eV (51%) in RPBE.", "In 94 random steps of this kind, a second search with two to four times the tries found a path more than 0.1 eV lower, or one with no barrier, in 6, where barriers averaged 1.0 eV. Six slower ones hadn't ended, and neither search can find a mechanism that wasn't among its routes.", "On our structures, mostly of non-metals, VASP's single points repeated 133 of r²SCAN+rVV10's barriers to 0.008 eV on average (1% of their mean size), and 159 reaction energies to 0.012 eV (1%). A finer k-mesh moved such values by under 0.01 eV on average (under 1%), and by 0.17 eV at most.", "Energies are electronic ones, extrapolated to no smearing, with no zero-point, thermal or entropy terms and no spin–orbit coupling. They hold for this slab and coverage, and the slab's size wasn't varied for this case."], "reacting_bonds": {"site_and_mechanism": "the molecule's H atom bonds to the surface group's C atom, and the rest of the molecule stays on the surface", "bonds_to_form": ["H79–C74"], "bonds_to_break": ["As78–H79", "Ga5–C74"], "pairs_that_the_search_drew_together": ["As78–Ga4"]}, "outcome": "One saddle was found on the path.", "values": [{"quantity": "barrier", "definition": "The energy of the saddle less that of the path's start.", "eV": {"r²SCAN+rVV10": 1.02, "HSE06-D3(BJ)": 1.06, "rev-vdW-DF2": 1.0, "RPBE": 1.1, "ωB97M-V": 1.27}, "agreement": "The slab's 4 methods with dispersion span 0.27 eV, or 26% of r²SCAN+rVV10's value.", "zero_point_term_to_add_eV": {"r²SCAN+rVV10": -0.07}}, {"quantity": "saddle's energy from the gas", "definition": "The energy of the saddle less that of the reactants apart. It's negative where the saddle lies below the gas's level.", "eV": {"r²SCAN+rVV10": 0.31, "HSE06-D3(BJ)": 0.15, "rev-vdW-DF2": 0.47, "RPBE": 1.08, "ωB97M-V": 0.54}, "agreement": "The slab's 4 methods with dispersion agree on the sign, and span 0.39 eV, or 126% of r²SCAN+rVV10's value. RPBE, without dispersion, has the same sign as r²SCAN+rVV10.", "zero_point_term_to_add_eV": {"r²SCAN+rVV10": -0.02}}, {"quantity": "reverse barrier", "definition": "The energy of the saddle less that of the path's end.", "eV": {"r²SCAN+rVV10": 1.44, "HSE06-D3(BJ)": 1.45, "rev-vdW-DF2": 1.54, "RPBE": 1.75, "ωB97M-V": 1.68}, "agreement": "The slab's 4 methods with dispersion span 0.24 eV, or 17% of r²SCAN+rVV10's value.", "zero_point_term_to_add_eV": {"r²SCAN+rVV10": -0.11}}, {"quantity": "adsorption energy", "definition": "The energy of the path's start less that of the reactants apart. It's negative where the gas binds, before it reacts. Only places near the reacting sites were searched.", "eV": {"r²SCAN+rVV10": -0.71, "HSE06-D3(BJ)": -0.9, "rev-vdW-DF2": -0.53, "RPBE": -0.02, "ωB97M-V": -0.73}, "agreement": "The slab's 4 methods with dispersion agree on the sign, and span 0.37 eV, or 52% of r²SCAN+rVV10's value.", "zero_point_term_to_add_eV": {"r²SCAN+rVV10": 0.05}}, {"quantity": "reaction energy", "definition": "The energy of the products apart less that of the reactants apart. It's negative where the step releases energy. The surface after was relaxed from this path's end, and may not be in its lowest form.", "eV": {"r²SCAN+rVV10": -0.91, "HSE06-D3(BJ)": -1.02, "rev-vdW-DF2": -0.9, "RPBE": -0.84, "ωB97M-V": -0.87}, "agreement": "The slab's 4 methods with dispersion agree on the sign, and span 0.15 eV, or 16% of r²SCAN+rVV10's value. RPBE, without dispersion, has the same sign as r²SCAN+rVV10.", "zero_point_term_to_add_eV": {"r²SCAN+rVV10": 0.07}}, {"quantity": "reaction energy before anything leaves", "definition": "The energy of the path's end less that of the reactants apart.", "eV": {"r²SCAN+rVV10": -1.13, "HSE06-D3(BJ)": -1.29, "rev-vdW-DF2": -1.07, "RPBE": -0.67, "ωB97M-V": -1.14}, "agreement": "The slab's 4 methods with dispersion agree on the sign, and span 0.22 eV, or 19% of r²SCAN+rVV10's value. RPBE, without dispersion, has the same sign as r²SCAN+rVV10.", "zero_point_term_to_add_eV": {"r²SCAN+rVV10": 0.1}}, {"quantity": "desorption energy of what leaves", "definition": "The energy of the products apart less that of the path's end. It includes the surface's relaxation afterwards, and no barrier to it was searched for.", "eV": {"r²SCAN+rVV10": 0.23, "HSE06-D3(BJ)": 0.27, "rev-vdW-DF2": 0.17, "RPBE": -0.17, "ωB97M-V": 0.27}, "agreement": "The slab's 4 methods with dispersion agree on the sign, and span 0.10 eV, or 43% of r²SCAN+rVV10's value. RPBE, without dispersion, has the opposite sign to r²SCAN+rVV10.", "zero_point_term_to_add_eV": {"r²SCAN+rVV10": -0.03}}], "rate_constants": {"about": "log₁₀ of rates in s⁻¹ over one saddle at one site, by harmonic transition-state theory. Each takes its method's energies, and r²SCAN+rVV10's quantum vibrations of the atoms that the zero-point terms cover, with those under 50 cm⁻¹ raised to that. The spread is that of the methods with dispersion. It isn't the whole error, since tunnelling, other paths, anharmonic motion and the other atoms' entropy are left out. None is given where a barrier is too low for the theory, or from a molecule that the method binds by under 3kT. They haven't been checked against measurements, and aren't rates of growth or etching.", "tables": [{"of": "From the gas over the saddle. It's for a free site and an ideal gas at 1 Torr, and holds while adsorbed molecules mostly desorb again. None is given where they would mostly fill the site.", "rates": [{"celsius": 400, "log10_per_second": {"r²SCAN+rVV10": -0.9, "HSE06-D3(BJ)": 0.3, "rev-vdW-DF2": -2.1, "RPBE": -6.7, "ωB97M-V": -2.6}, "spread_in_decades": 2.9}, {"celsius": 550, "log10_per_second": {"r²SCAN+rVV10": -0.4, "HSE06-D3(BJ)": 0.6, "rev-vdW-DF2": -1.4, "RPBE": -5.1, "ωB97M-V": -1.8}, "spread_in_decades": 2.4}, {"celsius": 700, "log10_per_second": {"r²SCAN+rVV10": 0.0, "HSE06-D3(BJ)": 0.8, "rev-vdW-DF2": -0.8, "RPBE": -4.0, "ωB97M-V": -1.2}, "spread_in_decades": 2.0}]}, {"of": "From the path's start over the saddle. The molecule can desorb instead, so this doesn't rank gases by how readily they react.", "rates": [{"celsius": 400, "log10_per_second": {"r²SCAN+rVV10": 4.4, "HSE06-D3(BJ)": 4.1, "rev-vdW-DF2": 4.5, "RPBE": null, "ωB97M-V": 2.5}, "spread_in_decades": 2.0}, {"celsius": 550, "log10_per_second": {"r²SCAN+rVV10": 5.7, "HSE06-D3(BJ)": 5.5, "rev-vdW-DF2": 5.8, "RPBE": null, "ωB97M-V": 4.2}, "spread_in_decades": 1.6}, {"celsius": 700, "log10_per_second": {"r²SCAN+rVV10": 6.6, "HSE06-D3(BJ)": 6.4, "rev-vdW-DF2": 6.7, "RPBE": null, "ωB97M-V": 5.3}, "spread_in_decades": 1.4}]}, {"of": "Backwards from the path's end over the saddle. The molecule can desorb instead, so this doesn't rank gases by how readily they react.", "rates": [{"celsius": 400, "log10_per_second": {"r²SCAN+rVV10": 0.2, "HSE06-D3(BJ)": 0.1, "rev-vdW-DF2": null, "RPBE": null, "ωB97M-V": -1.6}}, {"celsius": 550, "log10_per_second": {"r²SCAN+rVV10": null, "HSE06-D3(BJ)": 1.9, "rev-vdW-DF2": null, "RPBE": null, "ωB97M-V": 0.5}}]}]}, "notes": ["A separate search over sites and conformers found no product of this equation alone that lies more than 0.05 eV below this path's."], "states": {"about": "All of these are r²SCAN+rVV10's, unless a key names another method. An atom's number is its place in the cell, and a bonded neighbour is any atom within about 1.3 times the sum of the covalent radii, which at a saddle can be a mere contact. Energies count from the surface before the step, with any arriving gas far away. An imaginary wavenumber is from DFT's curvature along a direction that the optimiser's model gave, so its size is a lower limit. Stiff vibrations are the harmonic ones above 1300 cm⁻¹, of the atoms around the reacting bonds alone. A slab's gap and edges are those of the whole thin slab at its k-points, surface states and underside included, so they aren't the material's own. Those points omit Γ, so they can overstate even the slab's gap, and serve only to compare states. Where a molecule has no bound empty level, its LUMO is a state of its box. The dipole is the whole cell's, and is positive where its positive end is on top.", "in_order": [{"state": "the surface before the step", "is": "a minimum", "lengths_Å": {"Ga5–C74": 1.97}, "stiff_vibrations_per_cm": [1444, 1447, 2184, 3022, 3111, 3119], "bonded_neighbours_Å": {"Ga4": "As1 2.37, As16 2.39, As2 2.43", "Ga5": "C74 1.97, As3 2.45, As17 2.48, As2 2.56", "C74": "H75 1.09, H77 1.09, H76 1.09, Ga5 1.97"}, "bader_charges_e": {"Ga4": 0.69, "Ga5": 0.94, "C74": -0.4}, "gap_eV": {"r²SCAN+rVV10": 1.79, "HSE06-D3(BJ)": 2.18}, "band_edges_from_the_vacuum_eV": {"r²SCAN+rVV10": {"highest_filled": -5.36, "lowest_empty": -3.57}, "HSE06-D3(BJ)": {"highest_filled": -5.55, "lowest_empty": -3.36}}, "dipole_e_Å": -0.03}, {"state": "the arriving gas", "is": "a molecule of AsH₃", "lengths_Å": {"As78–H79": 1.52}, "stiff_vibrations_per_cm": [2189, 2204, 2204], "bonded_neighbours_Å": {"As78": "H81 1.52, H80 1.52, H79 1.52", "H79": "As78 1.52"}, "bader_charges_e": {"As78": 0.75, "H79": -0.25}, "homo_lumo_gap_eV": {"r²SCAN+rVV10": 6.79, "HSE06-D3(BJ)": 6.85}}, {"state": "the path's start", "is": "a minimum", "energy_eV": -0.71, "lengths_Å": {"H79–C74": 2.93, "As78–H79": 1.5, "Ga5–C74": 1.97, "As78–Ga4": 2.6}, "bonded_neighbours_Å": {"Ga4": "As1 2.41, As16 2.42, As2 2.46, As78 2.60", "Ga5": "C74 1.97, As3 2.45, As17 2.47, As2 2.54", "C74": "H75 1.09, H77 1.09, H76 1.09, Ga5 1.97", "As78": "H79 1.50, H81 1.50, H80 1.50, Ga4 2.60", "H79": "As78 1.50"}, "bader_charges_e": {"Ga4": 0.73, "Ga5": 0.94, "C74": -0.39, "As78": 0.72, "H79": -0.18, "sum over the atoms from the gas": 0.15}, "gap_eV": {"r²SCAN+rVV10": 1.83, "HSE06-D3(BJ)": 2.23}, "dipole_e_Å": 0.34}, {"state": "the saddle", "is": "a saddle", "energy_eV": 0.31, "lengths_Å": {"H79–C74": 1.44, "As78–H79": 1.81, "Ga5–C74": 2.16, "As78–Ga4": 2.47}, "angles_deg": {"As78–H79–C74": 162, "Ga5–C74–H79": 78}, "imaginary_wavenumber_per_cm": 1148, "bonded_neighbours_Å": {"Ga4": "As1 2.42, As16 2.43, As78 2.47, As2 2.51", "Ga5": "C74 2.16, As3 2.44, As17 2.45, As2 2.49", "C74": "H76 1.09, H75 1.09, H77 1.10, Ga5 2.16", "As78": "H81 1.51, H80 1.51, H79 1.81, Ga4 2.47", "H79": "As78 1.81"}, "bader_charges_e": {"Ga4": 0.74, "Ga5": 0.89, "C74": -0.46, "As78": 0.31, "H79": 0.18}, "gap_eV": {"r²SCAN+rVV10": 1.86, "HSE06-D3(BJ)": 2.26}, "dipole_e_Å": 0.23}, {"state": "the path's end", "is": "a minimum", "energy_eV": -1.13, "lengths_Å": {"H79–C74": 1.09, "As78–H79": 3.15, "Ga5–C74": 3.13, "As78–Ga4": 2.45}, "bonded_neighbours_Å": {"Ga4": "As1 2.45, As78 2.45, As16 2.47, As2 2.55", "Ga5": "As3 2.38, As17 2.39, As2 2.44", "C74": "H76 1.09, H75 1.09, H77 1.09, H79 1.09", "As78": "H81 1.52, H80 1.53, Ga4 2.45", "H79": "C74 1.09"}, "bader_charges_e": {"Ga4": 0.72, "Ga5": 0.72, "C74": -0.03, "As78": 0.28, "H79": -0.02}, "gap_eV": {"r²SCAN+rVV10": 1.79, "HSE06-D3(BJ)": 2.19}, "dipole_e_Å": -0.05}, {"state": "the surface after the step", "is": "a minimum", "lengths_Å": {"As78–Ga4": 2.45}, "stiff_vibrations_per_cm": [2135, 2166, 2184], "bonded_neighbours_Å": {"Ga4": "As78 2.45, As1 2.45, As16 2.47, As2 2.55", "Ga5": "As3 2.38, As17 2.39, As2 2.43", "As78": "H81 1.52, H80 1.53, Ga4 2.45"}, "bader_charges_e": {"Ga4": 0.72, "Ga5": 0.69, "As78": 0.29}, "gap_eV": {"r²SCAN+rVV10": 1.77, "HSE06-D3(BJ)": 2.16}, "band_edges_from_the_vacuum_eV": {"r²SCAN+rVV10": {"highest_filled": -5.47, "lowest_empty": -3.71}, "HSE06-D3(BJ)": {"highest_filled": -5.67, "lowest_empty": -3.51}}, "dipole_e_Å": -0.13}, {"state": "the leaving gas", "is": "a molecule of CH₄", "lengths_Å": {"H79–C74": 1.09}, "bonded_neighbours_Å": {"C74": "H77 1.09, H75 1.09, H76 1.09, H79 1.09", "H79": "C74 1.09"}, "bader_charges_e": {"C74": 0.02, "H79": -0.01}, "homo_lumo_gap_eV": {"r²SCAN+rVV10": 9.74, "HSE06-D3(BJ)": 10.18}}]}, "structures": {"about": "Positions in Å of the reacting groups and the atoms that hold them, with the vacuum along +z. The slab is periodic in its plane, so two bonded atoms may be printed a cell apart. The minima and saddles are r²SCAN+rVV10's.", "the path's start": "As1 -0.01 1.12 15.50; As2 4.06 1.43 15.12; As3 8.00 1.10 15.50; Ga4 1.87 2.54 15.02; Ga5 6.21 2.76 15.38; As16 2.00 4.18 13.24; As17 6.00 4.11 13.32; C74 6.10 3.80 17.05; H75 5.45 4.67 16.94; H76 5.73 3.17 17.86; H77 7.10 4.16 17.32; As78 2.04 3.86 17.26; H79 3.33 4.41 17.79; H80 1.66 2.98 18.42; H81 1.13 5.02 17.53", "the saddle": "As1 -0.03 1.15 15.53; As2 3.98 1.35 15.05; As3 7.96 1.13 15.52; Ga4 1.84 2.65 15.16; Ga5 6.08 2.67 15.24; As16 1.99 4.16 13.26; As17 5.99 4.15 13.30; C74 6.15 3.89 17.02; H75 5.88 4.93 17.19; H76 6.19 3.33 17.96; H77 7.20 3.99 16.68; As78 2.94 3.73 17.08; H79 4.73 3.75 16.80; H80 2.74 2.71 18.17; H81 2.33 4.91 17.79", "the path's end": "As1 -0.01 1.11 15.51; As2 3.94 1.45 15.13; As3 8.02 1.11 15.51; Ga4 1.78 2.78 15.37; Ga5 6.15 2.43 14.84; As16 1.98 4.12 13.31; As17 6.00 4.20 13.23; C74 5.94 3.96 17.56; H75 5.73 4.68 18.35; H76 6.09 2.97 17.99; H77 6.83 4.29 17.02; As78 1.97 4.11 17.42; H79 5.07 3.96 16.89; H80 2.40 2.86 18.18; H81 0.51 3.82 17.74"}, "run_times": ["relaxations with the learned potential PET-MAD and D3(BJ) (77 atoms): 30 s on 8 vCPUs (AMD EPYC).", "search for the step's paths with the learned potential PET-MAD and D3(BJ), 2 runs (81 atoms): 1,063 to 2,175 s each on 16 vCPUs (AMD EPYC).", "r²SCAN+rVV10 relaxation in our DFT code, with the learned potential PET-MAD choosing the steps, 13 runs (76 to 81 atoms): 45 to 421 s each on 16 vCPUs (AMD EPYC, Intel Xeon).", "r²SCAN+rVV10 single point in our DFT code, with a search for lower electronic states, 19 runs (76 to 81 atoms): 102 to 341 s each on 16 vCPUs (AMD EPYC, Intel Xeon).", "r²SCAN+rVV10 relaxation of a molecule in our DFT code, with the learned potential PET-MAD choosing the steps, 3 runs (4 to 5 atoms): 12 to 22 s each on 8 vCPUs (AMD EPYC).", "r²SCAN+rVV10 single point of a molecule in our DFT code, with a search for lower electronic states, 3 runs (4 to 5 atoms): 14 to 23 s each on 8 vCPUs (AMD EPYC).", "r²SCAN+rVV10 search for saddles and their ends in our DFT code, with the learned potential PET-MAD choosing the steps, 2 runs (81 atoms): 644 to 1,452 s each on 16 vCPUs (AMD EPYC).", "rev-vdW-DF2 single point of a molecule in our DFT code, with a search for lower electronic states, 3 runs (4 to 5 atoms): 8 to 17 s each on 8 vCPUs (AMD EPYC).", "RPBE single point of a molecule in our DFT code, with a search for lower electronic states, 3 runs (4 to 5 atoms): 7 to 12 s each on 8 vCPUs (AMD EPYC).", "HSE06-D3(BJ) single point of a molecule in our DFT code, with a search for lower electronic states, 3 runs (4 to 5 atoms): 12 to 22 s each on 8 vCPUs (AMD EPYC).", "ωB97M-V single point of a molecule in our DFT code, with a search for lower electronic states, 3 runs (4 to 5 atoms): 36 to 47 s each on 8 vCPUs (AMD EPYC).", "rev-vdW-DF2 single point in our DFT code, with a search for lower electronic states (77 atoms): 73 s on 16 vCPUs (AMD EPYC).", "RPBE single point in our DFT code, with a search for lower electronic states (77 atoms): 69 s on 16 vCPUs (AMD EPYC).", "HSE06-D3(BJ) single point in our DFT code, with a search for lower electronic states (77 atoms): 30 s on one H200.", "ωB97M-V single point in our DFT code, with a search for lower electronic states (77 atoms): 57 s on one H200.", "rev-vdW-DF2 single points on 4 structures in our DFT code, with a search for lower electronic states, 2 runs (81 atoms): 296 to 402 s each on 16 vCPUs (AMD EPYC).", "RPBE single points on 4 structures in our DFT code, with a search for lower electronic states, 2 runs (81 atoms): 306 to 840 s each on 16 vCPUs (AMD EPYC, Intel Xeon).", "HSE06-D3(BJ) single points on 4 structures in our DFT code, with a search for lower electronic states, 2 runs (81 atoms): 95 to 113 s each on one H100.", "ωB97M-V single points on 4 structures in our DFT code, with a search for lower electronic states, 2 runs (81 atoms): 239 to 241 s each on one H100.", "r²SCAN+rVV10 force constants by finite differences in our DFT code, 10 runs (76 to 81 atoms): 568 to 3,134 s each on 16 vCPUs (AMD EPYC, Intel Xeon, Intel Xeon 6975P-C).", "r²SCAN+rVV10 force constants by finite differences in our DFT code, 3 runs (4 to 5 atoms): 38 to 85 s each on 8 vCPUs (AMD EPYC).", "search for the lowest product with the learned potential PET-MAD and D3(BJ) (81 atoms): 165 s on 16 vCPUs (Intel Xeon)."]}